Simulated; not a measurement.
{"formula": "Hf5Al3N", "space_group": "P6_3/mcm", "property": "optical response and colour of a metal", "method": {"name": "r²SCAN", "program": "dft", "known_error": "In our tests on 21 metals, its reflectance near 633 nm missed the measured one by 4 percentage points in the median, but by 19 to 28 in copper, TiN and AuAl₂, and in an earlier test by 38 in VN."}, "notes": ["The spectrum is that of independent particles, without local fields or spin–orbit coupling. The free electrons' damping isn't calculated, but taken as 0.1 eV. The transitions between bands are smeared by 0.1 eV, and their lifetimes, which would smooth peaks and dips, are left out.", "A reflectance is a flat surface's at normal incidence, and the colour is that of its mirror reflection in daylight. They and ε are means over polarisations. The film is free-standing and has that mean ε, and the sunlight is AM1.5G. The sphere is far smaller than the wavelength, and a value for a range is a mean over photon energy.", "The lowest plasmon is taken as the first energy at which ε₁ rises through zero with an ε₂ under 2, or under 5 if that zero is sharp. The strongest peak of energy loss can lie far higher. Over 8 eV ε₁ often grazes zero, so the plasmon can be many eV wide, and another zero could have counted. Its energy hasn't been tested against measurement."], "structure": {"cell": {"a": 8.054, "c": 5.651}, "sites": [["Hf", "4d", "1/3", "2/3", 0], ["Hf", "6g", 0.225, 0, 0.25], ["Al", "6g", 0.5962, 0, 0.25], ["N", "2b", 0, 0, 0]], "relaxed_in": "r²SCAN", "starting_structure": "a calculated one from the Materials Project"}, "values": {"unscreened_plasma_energy_of_free_electrons_eV": 2.72, "least_unscreened_plasma_energy_over_polarisations_eV": 2.06, "polarisation_of_plasmon_and_onset": "along c", "lowest_plasmon_eV": 16.99, "interband_onset_eV": null, "reflectance_percent": {"450 nm": 45, "550 nm": 52, "633 nm": 57, "650 nm": 56}, "permittivity_at_633_nm": {"ε1": -0.42, "ε2": 24}, "interband_ε2": {"0.5 eV": 38, "0.75 eV": 35, "1 eV": 30, "1.25 eV": 26, "1.5 eV": 26, "2 eV": 23, "3 eV": 12, "5 eV": 7.9}, "plasmonic_quality_−ε1/ε2_at_633_nm": 0.02, "colour_CIELAB": {"L*": 78, "a*": 1, "b*": 7, "C*": 7}, "sunlight_absorbed_by_an_opaque_piece_percent": 46, "daylight_through_a_10_nm_film_percent": 25, "width_of_hyperbolic_range_eV": 0.0, "absorption_of_a_small_sphere_in_water_um2_per_um3": {"400 to 700 nm": 16, "700 to 1350 nm": 4.9}, "mean_interband_ε2_from_800_to_2500_nm": 30}, "ground_state": {"method": "r²SCAN", "program": "dft", "energy_above_hull_meV_per_atom": 50, "magnetic_order": "none"}, "notes_on_the_results": {"notes": ["The free electrons' plasma energy is 2.72 eV (2.1 across c and 3.7 along c). The plasmon is given for light polarised along c, where the crystal conducts best. That polarisation's ε₁ first rises through zero at 1.07 eV, but with an ε₂ of 20 that is too damped to count as a plasmon. The lowest zero that is sharp, or has little loss, is the plasmon at 16.99 eV.", "Up to 8 eV, the mean ε₂ of the transitions between bands has a local peak of 8.9 at 6.9 eV. For light polarised along c, the ε₂ of the transitions between bands is already over 1 at 0.3 eV, the lowest energy that is looked at, so no onset is given. A clear window, in which it stays under 1 just above the plasmon, is looked for only where the plasmon lies under 5 eV.", "At 633 nm, by axis, ε is −2.4 + 25i across c and 3.6 + 22i along c. Depending on the polarisation, it reflects 59% across c and 53% along c, a contrast of 6 points.", "The absorption of a small sphere of it in water has no strong, clear peak between 0.5 and 5 eV, but rises to 53 μm² per μm³ by 5 eV. The sphere's plasmon needs ε₁ near −3.5 and a small ε₂.", "From 3.98 eV to 4.75 eV, ε₁ is negative for one polarisation and positive for another, and that is the widest of several such stretches. But to count as hyperbolic it has to be larger in size than ε₂ in both, and no such range is 0.05 eV wide. Within that stretch it comes nearest at 4.49 eV, where ε is 0.89 + 8.5i across c and −0.85 + 8.0i along c."]}, "run_times": {"this_property": ["r²SCAN single point with independent-particle optics (18 atoms, 288 k-points, 144 empty bands): 63 min on 16 vCPUs (Intel Xeon)."]}}